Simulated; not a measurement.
{"material": "amorphous Ti₀.₉Be₀.₁O₁.₉ on GaN", "family": "amorphous insulators on GaN and silicon carbide", "design": {"channel": "GaN", "host": "Ti", "guest": "Be", "share": 0.1, "nitrogen": 0}, "what": "one periodic stack of amorphous Ti₀.₉Be₀.₁O₁.₉ and GaN(0001), with two interfaces", "formula": "Be4Ga120Ti35H18N120O83", "method": "Quenched from the melt with the learned potential PET-MAD, and partly relaxed in r²SCAN with the channel's inner planes held. The barriers use this stack's line-up, HSE06 edges for the channel, and dielectric-dependent PBE0 edges for the vibrating glass. The channel is two mirrored halves, whose backs are capped with hydrogen and face each other across a gap.", "check_against_measurements": {"summary": "Barriers for holes were compared with 18 photoemission values from three groups, mostly of simple oxides on GaN. A change of insulator within one group's values was 0.63 eV off, against 1.03 eV for predicting no change, but among the metal oxides alone it was hardly better than predicting no change. Barriers for electrons failed the same check (1.6 eV off, no better than no change), and oxynitrides, the interface's own dipole and the other properties are unchecked.", "properties": {"barrier for holes": {"bar": "missed, with an error in a change of 0.63 eV, where 0.5 was allowed and predicting no change gives 1.03", "least_change_taken_as_resolved": "0.65 eV"}}, "failed": {"barrier for electrons": "an error in a change of 1.63 eV, against a bar of 0.50 and 1.60 for predicting no change"}}, "known_limit": "Against 12 measured cases on GaN and SiC, ten of this method's conduction edges were within about 0.8 eV, as often high as low. MgO's was about 3 eV too low, and that of an oxide of Al and Ti 1.5 eV too high. So a change in the barrier for electrons between insulators was no better than predicting none.", "caveats": ["By our own rule, a cell is partly crystallised if its cations' strongest Bragg peak is over half a perfect crystal's. Glassy ones have 0.15 to 0.4 of it, and some lie between.", "The hybrid's gaps of these glasses can miss those of real films by about 2 eV either way. Silica's is 9.9 eV against a measured 8.9 (Afanas'ev and Stesmans, 2000), and MgO's barriers on GaN are 2.3 eV for holes and 0.1 for electrons, against a measured 1.2 and 2.8 (Supardan and colleagues, 2019)."], "against_photoemission": "This very pair wasn't compared. In the check's TiO₂ on GaN, the insulator's conduction edge over the channel's valence edge is 0.53 eV above one group's measured value, and the barrier for holes is 0.34 eV above one group's measured value. This design may miss by another amount.", "quench_ps": 14.1, "partly_crystallised": false, "strongest_bragg_peak_of_the_cations": 0.242, "barriers_ev": {"electrons": 0.777, "holes": 0.809}, "r2scan_gap_at_one_k_point_ev": 2.338, "largest_force_left_ev_angstrom": 0.109, "structure_from_learned_potential": {"lattice_angstrom": [[9.567, 5.524, 0.0], [-9.567, 5.524, 0.0], [0.0, 0.0, 45.499]], "sites_fractional": [["Ga", 0.0043, 0.5033, 0.6156], ["Ga", 0.1714, 0.835, 0.616], ["Ga", 0.0095, 0.0082, 0.6184], ["Ga", 0.1659, 0.3376, 0.6158], ["Ga", 0.3351, 0.6681, 0.6155], ["Ga", 0.3359, 0.1667, 0.6147], ["Ga", 0.4971, 0.4977, 0.6164], ["Ga", 0.6679, 0.8339, 0.6169], ["Ga", 0.5012, 0.0003, 0.614], ["Ga", 0.6699, 0.3386, 0.6191], ["Ga", 0.8401, 0.6745, 0.6193], ["Ga", 0.8355, 0.1731, 0.6154], ["N", 0.1695, 0.6692, 0.6014], ["N", 0.335, 0.9994, 0.6006], ["N", 0.1713, 0.1736, 0.6021], ["N", 0.3338, 0.5024, 0.6016], ["N", 0.5032, 0.8342, 0.6014], ["N", 0.5039, 0.3345, 0.6027], ["N", 0.6692, 0.6662, 0.6043], ["N", 0.8375, 0.0031, 0.6045], ["N", 0.6665, 0.171, 0.6029], ["N", 0.8364, 0.5059, 0.6042], ["N", 0.0048, 0.8389, 0.6035], ["N", 0.0015, 0.3371, 0.6008], ["Ga", 0.1672, 0.6671, 0.5591], ["Ga", 0.3331, 0.9994, 0.5587], ["Ga", 0.167, 0.1676, 0.5595], ["Ga", 0.3332, 0.5001, 0.5593], ["Ga", 0.5002, 0.833, 0.5591], ["Ga", 0.501, 0.3334, 0.5598], ["Ga", 0.6673, 0.6663, 0.5604], ["Ga", 0.8343, 0.0004, 0.5604], ["Ga", 0.6666, 0.168, 0.5597], ["Ga", 0.8335, 0.501, 0.5605], ["Ga", 0.0006, 0.834, 0.5603], ["Ga", 0.0007, 0.3342, 0.5588], ["N", 0.0, 0.5, 0.5455], ["N", 0.1667, 0.8333, 0.5455], ["N", 0.0, 0.0, 0.5455], ["N", 0.1667, 0.3333, 0.5455], ["N", 0.3333, 0.6667, 0.5455], ["N", 0.3333, 0.1667, 0.5455], ["N", 0.5, 0.5, 0.5455], ["N", 0.6667, 0.8333, 0.5455], ["N", 0.5, 0.0, 0.5455], ["N", 0.6667, 0.3333, 0.5455], ["N", 0.8333, 0.6667, 0.5455], ["N", 0.8333, 0.1667, 0.5455], ["Ga", 0.0, 0.5, 0.5025], ["Ga", 0.1667, 0.8333, 0.5025], ["Ga", 0.0, 0.0, 0.5025], ["Ga", 0.1667, 0.3333, 0.5025], ["Ga", 0.3333, 0.6667, 0.5025], ["Ga", 0.3333, 0.1667, 0.5025], ["Ga", 0.5, 0.5, 0.5025], ["Ga", 0.6667, 0.8333, 0.5025], ["Ga", 0.5, 0.0, 0.5025], ["Ga", 0.6667, 0.3333, 0.5025], ["Ga", 0.8333, 0.6667, 0.5025], ["Ga", 0.8333, 0.1667, 0.5025], ["N", 0.1667, 0.6667, 0.4884], ["N", 0.3333, 1.0, 0.4884], ["N", 0.1667, 0.1667, 0.4884], ["N", 0.3333, 0.5, 0.4884], ["N", 0.5, 0.8333, 0.4884], ["N", 0.5, 0.3333, 0.4884], ["N", 0.6667, 0.6667, 0.4884], ["N", 0.8333, 1.0, 0.4884], ["N", 0.6667, 0.1667, 0.4884], ["N", 0.8333, 0.5, 0.4884], ["N", 0.0, 0.8333, 0.4884], ["N", 1.0, 0.3333, 0.4884], ["Ga", 0.1667, 0.6667, 0.4454], ["Ga", 0.3333, 1.0, 0.4454], ["Ga", 0.1667, 0.1667, 0.4454], ["Ga", 0.3333, 0.5, 0.4454], ["Ga", 0.5, 0.8333, 0.4454], ["Ga", 0.5, 0.3333, 0.4454], ["Ga", 0.6667, 0.6667, 0.4454], ["Ga", 0.8333, 1.0, 0.4454], ["Ga", 0.6667, 0.1667, 0.4454], ["Ga", 0.8333, 0.5, 0.4454], ["Ga", 0.0, 0.8333, 0.4454], ["Ga", 1.0, 0.3333, 0.4454], ["N", 0.0, 0.5, 0.4313], ["N", 0.1667, 0.8333, 0.4313], ["N", 0.0, 0.0, 0.4313], ["N", 0.1667, 0.3333, 0.4313], ["N", 0.3333, 0.6667, 0.4313], ["N", 0.3333, 0.1667, 0.4313], ["N", 0.5, 0.5, 0.4313], ["N", 0.6667, 0.8333, 0.4313], ["N", 0.5, 0.0, 0.4313], ["N", 0.6667, 0.3333, 0.4313], ["N", 0.8333, 0.6667, 0.4313], ["N", 0.8333, 0.1667, 0.4313], ["Ga", 0.0, 0.5, 0.3883], ["Ga", 0.1667, 0.8333, 0.3883], ["Ga", 0.0, 0.0, 0.3883], ["Ga", 0.1667, 0.3333, 0.3883], ["Ga", 0.3333, 0.6667, 0.3883], ["Ga", 0.3333, 0.1667, 0.3883], ["Ga", 0.5, 0.5, 0.3883], ["Ga", 0.6667, 0.8333, 0.3883], ["Ga", 0.5, 0.0, 0.3883], ["Ga", 0.6667, 0.3333, 0.3883], ["Ga", 0.8333, 0.6667, 0.3883], ["Ga", 0.8333, 0.1667, 0.3883], ["N", 0.1667, 0.6667, 0.3743], ["N", 0.3333, 1.0, 0.3743], ["N", 0.1667, 0.1667, 0.3743], ["N", 0.3333, 0.5, 0.3743], ["N", 0.5, 0.8333, 0.3743], ["N", 0.5, 0.3333, 0.3743], ["N", 0.6667, 0.6667, 0.3743], ["N", 0.8333, 1.0, 0.3743], ["N", 0.6667, 0.1667, 0.3743], ["N", 0.8333, 0.5, 0.3743], ["N", 0.0, 0.8333, 0.3743], ["N", 1.0, 0.3333, 0.3743], ["H", 0.3333, 1.0, 0.3518], ["H", 0.1667, 0.1667, 0.3518], ["H", 0.3333, 0.5, 0.3518], ["H", 0.5, 0.8333, 0.3518], ["H", 0.6667, 0.6667, 0.3518], ["H", 0.6667, 0.1667, 0.3518], ["H", 0.8333, 0.5, 0.3518], ["H", 0.0, 0.8333, 0.3518], ["H", 1.0, 0.3333, 0.3518], ["Ga", 0.9999, 0.5005, 0.0023], ["Ga", 0.1661, 0.8333, 0.0019], ["Ga", 0.9988, 0.0001, 0.9995], ["Ga", 0.1637, 0.3316, 0.0009], ["Ga", 0.3346, 0.6672, 0.0005], ["Ga", 0.3346, 0.1681, 0.9961], ["Ga", 0.4981, 0.5043, 0.9993], ["Ga", 0.6707, 0.8377, 0.0022], ["Ga", 0.5028, 0.0006, 0.9999], ["Ga", 0.6649, 0.3334, 0.001], ["Ga", 0.8297, 0.6653, 0.0011], ["Ga", 0.8309, 0.1663, 0.0033], ["N", 0.1679, 0.6661, 0.0152], ["N", 0.3354, 0.0029, 0.0128], ["N", 0.1687, 0.1656, 0.0128], ["N", 0.3306, 0.4992, 0.014], ["N", 0.4998, 0.8337, 0.0143], ["N", 0.4964, 0.3355, 0.0132], ["N", 0.664, 0.6684, 0.015], ["N", 0.8373, 0.0031, 0.0158], ["N", 0.6638, 0.1675, 0.0154], ["N", 0.8328, 0.4993, 0.0147], ["N", 0.9976, 0.8325, 0.0139], ["N", 0.9992, 0.3342, 0.0158], ["Ga", 0.1672, 0.6664, 0.0576], ["Ga", 0.3344, 0.0016, 0.0563], ["Ga", 0.1676, 0.1662, 0.0562], ["Ga", 0.3333, 0.4999, 0.0569], ["Ga", 0.4998, 0.8336, 0.0572], ["Ga", 0.4986, 0.3332, 0.0563], ["Ga", 0.6659, 0.6664, 0.0574], ["Ga", 0.8345, 0.0004, 0.0579], ["Ga", 0.666, 0.1668, 0.0577], ["Ga", 0.8331, 0.4996, 0.0574], ["Ga", 0.9994, 0.8333, 0.057], ["Ga", 0.0003, 0.3336, 0.0579], ["N", 0.0, 0.5, 0.0711], ["N", 0.1667, 0.8333, 0.0711], ["N", 0.0, 0.0, 0.0711], ["N", 0.1667, 0.3333, 0.0711], ["N", 0.3333, 0.6667, 0.0711], ["N", 0.3333, 0.1667, 0.0711], ["N", 0.5, 0.5, 0.0711], ["N", 0.6667, 0.8333, 0.0711], ["N", 0.5, 0.0, 0.0711], ["N", 0.6667, 0.3333, 0.0711], ["N", 0.8333, 0.6667, 0.0711], ["N", 0.8333, 0.1667, 0.0711], ["Ga", 0.0, 0.5, 0.1142], ["Ga", 0.1667, 0.8333, 0.1142], ["Ga", 0.0, 0.0, 0.1142], ["Ga", 0.1667, 0.3333, 0.1142], ["Ga", 0.3333, 0.6667, 0.1142], ["Ga", 0.3333, 0.1667, 0.1142], ["Ga", 0.5, 0.5, 0.1142], ["Ga", 0.6667, 0.8333, 0.1142], ["Ga", 0.5, 0.0, 0.1142], ["Ga", 0.6667, 0.3333, 0.1142], ["Ga", 0.8333, 0.6667, 0.1142], ["Ga", 0.8333, 0.1667, 0.1142], ["N", 0.1667, 0.6667, 0.1282], ["N", 0.3333, 1.0, 0.1282], ["N", 0.1667, 0.1667, 0.1282], ["N", 0.3333, 0.5, 0.1282], ["N", 0.5, 0.8333, 0.1282], ["N", 0.5, 0.3333, 0.1282], ["N", 0.6667, 0.6667, 0.1282], ["N", 0.8333, 1.0, 0.1282], ["N", 0.6667, 0.1667, 0.1282], ["N", 0.8333, 0.5, 0.1282], ["N", 0.0, 0.8333, 0.1282], ["N", 1.0, 0.3333, 0.1282], ["Ga", 0.1667, 0.6667, 0.1712], ["Ga", 0.3333, 1.0, 0.1712], ["Ga", 0.1667, 0.1667, 0.1712], ["Ga", 0.3333, 0.5, 0.1712], ["Ga", 0.5, 0.8333, 0.1712], ["Ga", 0.5, 0.3333, 0.1712], ["Ga", 0.6667, 0.6667, 0.1712], ["Ga", 0.8333, 1.0, 0.1712], ["Ga", 0.6667, 0.1667, 0.1712], ["Ga", 0.8333, 0.5, 0.1712], ["Ga", 0.0, 0.8333, 0.1712], ["Ga", 1.0, 0.3333, 0.1712], ["N", 0.0, 0.5, 0.1853], ["N", 0.1667, 0.8333, 0.1853], ["N", 0.0, 0.0, 0.1853], ["N", 0.1667, 0.3333, 0.1853], ["N", 0.3333, 0.6667, 0.1853], ["N", 0.3333, 0.1667, 0.1853], ["N", 0.5, 0.5, 0.1853], ["N", 0.6667, 0.8333, 0.1853], ["N", 0.5, 0.0, 0.1853], ["N", 0.6667, 0.3333, 0.1853], ["N", 0.8333, 0.6667, 0.1853], ["N", 0.8333, 0.1667, 0.1853], ["Ga", 0.0, 0.5, 0.2283], ["Ga", 0.1667, 0.8333, 0.2283], ["Ga", 0.0, 0.0, 0.2283], ["Ga", 0.1667, 0.3333, 0.2283], ["Ga", 0.3333, 0.6667, 0.2283], ["Ga", 0.3333, 0.1667, 0.2283], ["Ga", 0.5, 0.5, 0.2283], ["Ga", 0.6667, 0.8333, 0.2283], ["Ga", 0.5, 0.0, 0.2283], ["Ga", 0.6667, 0.3333, 0.2283], ["Ga", 0.8333, 0.6667, 0.2283], ["Ga", 0.8333, 0.1667, 0.2283], ["N", 0.1667, 0.6667, 0.2424], ["N", 0.3333, 1.0, 0.2424], ["N", 0.1667, 0.1667, 0.2424], ["N", 0.3333, 0.5, 0.2424], ["N", 0.5, 0.8333, 0.2424], ["N", 0.5, 0.3333, 0.2424], ["N", 0.6667, 0.6667, 0.2424], ["N", 0.8333, 1.0, 0.2424], ["N", 0.6667, 0.1667, 0.2424], ["N", 0.8333, 0.5, 0.2424], ["N", 0.0, 0.8333, 0.2424], ["N", 1.0, 0.3333, 0.2424], ["H", 0.3333, 1.0, 0.2648], ["H", 0.1667, 0.1667, 0.2648], ["H", 0.3333, 0.5, 0.2648], ["H", 0.5, 0.8333, 0.2648], ["H", 0.6667, 0.6667, 0.2648], ["H", 0.6667, 0.1667, 0.2648], ["H", 0.8333, 0.5, 0.2648], ["H", 0.0, 0.8333, 0.2648], ["H", 1.0, 0.3333, 0.2648], ["O", 0.678, 0.3727, 0.6592], ["O", 0.7503, 0.0931, 0.7531], ["O", 0.1428, 0.969, 0.9139], ["O", 0.9268, 0.1659, 0.7019], ["O", 0.6367, 0.3271, 0.9608], ["O", 0.3088, 0.814, 0.8578], ["Ti", 0.0847, 0.0151, 0.7492], ["O", 0.6889, 0.1685, 0.913], ["O", 0.1158, 0.8646, 0.8576], ["O", 0.6941, 0.8813, 0.9631], ["Ti", 0.7322, 0.7067, 0.8806], ["O", 0.7682, 0.5767, 0.8625], ["Ti", 0.1704, 0.3476, 0.8887], ["O", 0.034, 0.8571, 0.7697], ["O", 0.2563, 0.2633, 0.6975], ["Ti", 0.8028, 0.0198, 0.7229], ["Ti", 0.1959, 0.0899, 0.6829], ["O", 0.8502, 0.2368, 0.6531], ["Ti", 0.454, 0.6286, 0.9288], ["Ti", 0.6334, 0.6509, 0.7388], ["Ti", 0.6533, 0.4932, 0.9394], ["O", 0.3015, 0.114, 0.8701], ["O", 0.7457, 0.4631, 0.8091], ["O", 0.0364, 0.5294, 0.6559], ["O", 0.2536, 0.1647, 0.7565], ["O", 0.8727, 0.7266, 0.6595], ["O", 0.3283, 0.1155, 0.6534], ["O", 0.3943, 0.0267, 0.9118], ["O", 0.7474, 0.5802, 0.7099], ["Ti", 0.0234, 0.5297, 0.7335], ["O", 0.3979, 0.3455, 0.8047], ["O", 0.1608, 0.7996, 0.9627], ["O", 0.5961, 0.2425, 0.7167], ["O", 0.3325, 0.6686, 0.959], ["O", 0.1557, 0.5062, 0.7038], ["O", 0.0085, 0.2283, 0.8611], ["Ti", 0.6721, 0.9778, 0.9352], ["Ti", 0.6782, 0.2906, 0.8225], ["Ti", 0.8464, 0.1926, 0.8815], ["O", 0.9541, 0.0653, 0.7539], ["O", 0.3432, 0.1635, 0.9551], ["O", 0.2907, 0.4686, 0.7644], ["Ti", 0.3507, 0.6416, 0.7333], ["O", 0.543, 0.0222, 0.9595], ["Ti", 0.1432, 0.4664, 0.7864], ["O", 0.4929, 0.5228, 0.9585], ["O", 0.0573, 0.0448, 0.6574], ["O", 0.8798, 0.3954, 0.7048], ["Ti", 0.6742, 0.3868, 0.8816], ["Ti", 0.4526, 0.9784, 0.7942], ["O", 0.6947, 0.7855, 0.8499], ["Ti", 0.2508, 0.8854, 0.8861], ["O", 0.3565, 0.7752, 0.7067], ["Ti", 0.4982, 0.0521, 0.7182], ["O", 0.5069, 0.146, 0.8102], ["O", 0.0062, 0.3557, 0.9057], ["Ti", 0.3017, 0.142, 0.9148], ["O", 0.7709, 0.3132, 0.8623], ["Be", 0.165, 0.0199, 0.8515], ["O", 0.299, 0.5157, 0.9091], ["O", 0.9656, 0.6883, 0.8185], ["Ti", 0.1693, 0.6695, 0.6785], ["Ti", 0.3668, 0.3514, 0.7664], ["O", 0.2659, 0.8712, 0.8019], ["Ti", 0.551, 0.1636, 0.9339], ["Ti", 0.9788, 0.3262, 0.6796], ["Ti", 0.7104, 0.9385, 0.8303], ["Ti", 0.982, 0.3204, 0.9454], ["Ti", 0.889, 0.1859, 0.7804], ["O", 0.987, 0.3705, 0.7612], ["O", 0.479, 0.9752, 0.6552], ["O", 0.1894, 0.6232, 0.7557], ["O", 0.0777, 0.2936, 0.8034], ["O", 0.9885, 0.99, 0.9593], ["O", 0.4384, 0.4537, 0.6546], ["O", 0.4542, 0.9997, 0.7552], ["O", 0.1267, 0.32, 0.9612], ["O", 0.7754, 0.4951, 0.9132], ["O", 0.8808, 0.0508, 0.8132], ["Be", 0.3434, 0.9857, 0.6655], ["O", 0.5612, 0.9092, 0.8086], ["O", 0.1503, 0.5813, 0.8167], ["O", 0.6357, 0.8237, 0.6569], ["O", 0.7779, 0.6204, 0.963], ["O", 0.3399, 0.0194, 0.6996], ["O", 0.304, 0.3786, 0.8614], ["O", 0.6182, 0.9776, 0.7046], ["O", 0.5449, 0.328, 0.8514], ["O", 0.5442, 0.8178, 0.9164], ["O", 0.1435, 0.3553, 0.6563], ["O", 0.017, 0.4981, 0.9603], ["Ti", 0.8985, 0.6854, 0.7802], ["O", 0.9108, 0.5658, 0.756], ["Ti", 0.7153, 0.3988, 0.6971], ["O", 0.1528, 0.1245, 0.8317], ["Ti", 0.1709, 0.6688, 0.9437], ["O", 0.0643, 0.9471, 0.7105], ["O", 0.7821, 0.8278, 0.7159], ["O", 0.8695, 0.8391, 0.9018], ["O", 0.7424, 0.6943, 0.7713], ["O", 0.1709, 0.7196, 0.9071], ["Ti", 0.3125, 0.4348, 0.6802], ["Be", 0.8285, 0.5756, 0.8323], ["Be", 0.0375, 0.1712, 0.8277], ["O", 0.2036, 0.8338, 0.6567], ["O", 0.8273, 0.1848, 0.9633], ["O", 0.7193, 0.045, 0.8613], ["O", 0.5952, 0.5992, 0.9082], ["O", 0.3379, 0.6741, 0.6566], ["O", 0.5185, 0.3003, 0.9106], ["Ti", 0.9916, 0.0009, 0.9212], ["O", 0.4287, 0.5683, 0.7074], ["O", 0.0422, 0.6805, 0.7054], ["Ti", 0.3521, 0.2695, 0.8413], ["O", 0.7858, 0.2288, 0.8049], ["Ti", 0.8984, 0.7537, 0.6972], ["Ti", 0.166, 0.7494, 0.8292], ["Ti", 0.5034, 0.8402, 0.6749], ["O", 0.8587, 0.0741, 0.9139], ["O", 0.1599, 0.2031, 0.91], ["O", 0.5234, 0.7266, 0.7504], ["O", 0.5291, 0.4605, 0.7481]]}, "structure_after_r2scan": {"lattice_angstrom": [[9.567, 5.524, 0.0], [-9.567, 5.524, 0.0], [0.0, 0.0, 45.499]], "sites_fractional": [["Ga", 0.0029, 0.501, 0.6157], ["Ga", 0.1694, 0.832, 0.616], ["Ga", 0.0075, 0.0051, 0.6181], ["Ga", 0.1645, 0.3352, 0.6158], ["Ga", 0.3333, 0.6659, 0.6153], ["Ga", 0.3346, 0.1639, 0.6153], ["Ga", 0.4952, 0.4945, 0.6163], ["Ga", 0.6659, 0.8313, 0.6167], ["Ga", 0.4996, 0.9977, 0.6143], ["Ga", 0.6687, 0.3361, 0.6187], ["Ga", 0.838, 0.6716, 0.6192], ["Ga", 0.8342, 0.1707, 0.6152], ["N", 0.168, 0.667, 0.6014], ["N", 0.3336, 0.997, 0.6008], ["N", 0.1706, 0.1714, 0.6024], ["N", 0.3324, 0.5, 0.6017], ["N", 0.5016, 0.8322, 0.6013], ["N", 0.5022, 0.3315, 0.6027], ["N", 0.6673, 0.6635, 0.6043], ["N", 0.8359, 0.0007, 0.6043], ["N", 0.665, 0.1683, 0.6028], ["N", 0.8353, 0.5038, 0.604], ["N", 0.003, 0.8362, 0.6034], ["N", 0.0005, 0.3352, 0.6008], ["Ga", 0.167, 0.6669, 0.5592], ["Ga", 0.333, 0.9993, 0.5588], ["Ga", 0.1672, 0.1675, 0.5597], ["Ga", 0.3329, 0.4999, 0.5593], ["Ga", 0.5, 0.8329, 0.5591], ["Ga", 0.5006, 0.3329, 0.5599], ["Ga", 0.667, 0.6659, 0.5604], ["Ga", 0.8341, 0.0001, 0.5603], ["Ga", 0.6662, 0.1676, 0.5597], ["Ga", 0.8334, 0.5008, 0.5605], ["Ga", 0.0004, 0.8337, 0.5602], ["Ga", 0.0007, 0.3341, 0.5589], ["N", 0.0, 0.5, 0.5455], ["N", 0.1667, 0.8333, 0.5455], ["N", 0.0, 0.0, 0.5455], ["N", 0.1667, 0.3333, 0.5455], ["N", 0.3333, 0.6667, 0.5455], ["N", 0.3333, 0.1667, 0.5455], ["N", 0.5, 0.5, 0.5455], ["N", 0.6667, 0.8333, 0.5455], ["N", 0.5, 0.0, 0.5455], ["N", 0.6667, 0.3333, 0.5455], ["N", 0.8333, 0.6667, 0.5455], ["N", 0.8333, 0.1667, 0.5455], ["Ga", 0.0, 0.5, 0.5025], ["Ga", 0.1667, 0.8333, 0.5025], ["Ga", 0.0, 0.0, 0.5025], ["Ga", 0.1667, 0.3333, 0.5025], ["Ga", 0.3333, 0.6667, 0.5025], ["Ga", 0.3333, 0.1667, 0.5025], ["Ga", 0.5, 0.5, 0.5025], ["Ga", 0.6667, 0.8333, 0.5025], ["Ga", 0.5, 0.0, 0.5025], ["Ga", 0.6667, 0.3333, 0.5025], ["Ga", 0.8333, 0.6667, 0.5025], ["Ga", 0.8333, 0.1667, 0.5025], ["N", 0.1667, 0.6667, 0.4884], ["N", 0.3333, 1.0, 0.4884], ["N", 0.1667, 0.1667, 0.4884], ["N", 0.3333, 0.5, 0.4884], ["N", 0.5, 0.8333, 0.4884], ["N", 0.5, 0.3333, 0.4884], ["N", 0.6667, 0.6667, 0.4884], ["N", 0.8333, 1.0, 0.4884], ["N", 0.6667, 0.1667, 0.4884], ["N", 0.8333, 0.5, 0.4884], ["N", 0.0, 0.8333, 0.4884], ["N", 1.0, 0.3333, 0.4884], ["Ga", 0.1667, 0.6667, 0.4454], ["Ga", 0.3333, 1.0, 0.4454], ["Ga", 0.1667, 0.1667, 0.4454], ["Ga", 0.3333, 0.5, 0.4454], ["Ga", 0.5, 0.8333, 0.4454], ["Ga", 0.5, 0.3333, 0.4454], ["Ga", 0.6667, 0.6667, 0.4454], ["Ga", 0.8333, 1.0, 0.4454], ["Ga", 0.6667, 0.1667, 0.4454], ["Ga", 0.8333, 0.5, 0.4454], ["Ga", 0.0, 0.8333, 0.4454], ["Ga", 1.0, 0.3333, 0.4454], ["N", 0.0, 0.5, 0.4313], ["N", 0.1667, 0.8333, 0.4313], ["N", 0.0, 0.0, 0.4313], ["N", 0.1667, 0.3333, 0.4313], ["N", 0.3333, 0.6667, 0.4313], ["N", 0.3333, 0.1667, 0.4313], ["N", 0.5, 0.5, 0.4313], ["N", 0.6667, 0.8333, 0.4313], ["N", 0.5, 0.0, 0.4313], ["N", 0.6667, 0.3333, 0.4313], ["N", 0.8333, 0.6667, 0.4313], ["N", 0.8333, 0.1667, 0.4313], ["Ga", 0.0, 0.5, 0.3883], ["Ga", 0.1667, 0.8333, 0.3883], ["Ga", 0.0, 0.0, 0.3883], ["Ga", 0.1667, 0.3333, 0.3883], ["Ga", 0.3333, 0.6667, 0.3883], ["Ga", 0.3333, 0.1667, 0.3883], ["Ga", 0.5, 0.5, 0.3883], ["Ga", 0.6667, 0.8333, 0.3883], ["Ga", 0.5, 0.0, 0.3883], ["Ga", 0.6667, 0.3333, 0.3883], ["Ga", 0.8333, 0.6667, 0.3883], ["Ga", 0.8333, 0.1667, 0.3883], ["N", 0.1667, 0.6667, 0.3743], ["N", 0.3333, 1.0, 0.3743], ["N", 0.1667, 0.1667, 0.3743], ["N", 0.3333, 0.5, 0.3743], ["N", 0.5, 0.8333, 0.3743], ["N", 0.5, 0.3333, 0.3743], ["N", 0.6667, 0.6667, 0.3743], ["N", 0.8333, 1.0, 0.3743], ["N", 0.6667, 0.1667, 0.3743], ["N", 0.8333, 0.5, 0.3743], ["N", 0.0, 0.8333, 0.3743], ["N", 1.0, 0.3333, 0.3743], ["H", 0.3333, 1.0, 0.3518], ["H", 0.1667, 0.1667, 0.3518], ["H", 0.3333, 0.5, 0.3518], ["H", 0.5, 0.8333, 0.3518], ["H", 0.6667, 0.6667, 0.3518], ["H", 0.6667, 0.1667, 0.3518], ["H", 0.8333, 0.5, 0.3518], ["H", 0.0, 0.8333, 0.3518], ["H", 1.0, 0.3333, 0.3518], ["Ga", 0.0001, 0.5014, 0.0023], ["Ga", 0.1665, 0.834, 0.0017], ["Ga", 0.9977, 0.9988, 0.9991], ["Ga", 0.1645, 0.3317, 0.0007], ["Ga", 0.3343, 0.6662, 0.0002], ["Ga", 0.3336, 0.1668, 0.9965], ["Ga", 0.4975, 0.5032, 0.9992], ["Ga", 0.6697, 0.8366, 0.0017], ["Ga", 0.5024, 0.9995, 0.9998], ["Ga", 0.6638, 0.332, 0.0007], ["Ga", 0.8283, 0.6639, 0.0004], ["Ga", 0.8312, 0.1663, 0.0025], ["N", 0.1683, 0.6668, 0.015], ["N", 0.3359, 0.0027, 0.013], ["N", 0.1674, 0.1646, 0.0127], ["N", 0.3309, 0.4992, 0.014], ["N", 0.4994, 0.8329, 0.0141], ["N", 0.4961, 0.3347, 0.0132], ["N", 0.6638, 0.6676, 0.0147], ["N", 0.8362, 0.0024, 0.0152], ["N", 0.6642, 0.1668, 0.0151], ["N", 0.832, 0.4983, 0.0144], ["N", 0.9969, 0.8314, 0.0136], ["N", 0.9994, 0.3345, 0.0154], ["Ga", 0.1673, 0.6666, 0.0575], ["Ga", 0.3345, 0.0015, 0.0564], ["Ga", 0.1673, 0.1661, 0.0562], ["Ga", 0.3333, 0.5, 0.0569], ["Ga", 0.4998, 0.8335, 0.0571], ["Ga", 0.4986, 0.3333, 0.0563], ["Ga", 0.6659, 0.6664, 0.0572], ["Ga", 0.8343, 0.0004, 0.0576], ["Ga", 0.6661, 0.1668, 0.0574], ["Ga", 0.8329, 0.4996, 0.0572], ["Ga", 0.9991, 0.8331, 0.0568], ["Ga", 0.0002, 0.3336, 0.0577], ["N", 0.0, 0.5, 0.0711], ["N", 0.1667, 0.8333, 0.0711], ["N", 0.0, 0.0, 0.0711], ["N", 0.1667, 0.3333, 0.0711], ["N", 0.3333, 0.6667, 0.0711], ["N", 0.3333, 0.1667, 0.0711], ["N", 0.5, 0.5, 0.0711], ["N", 0.6667, 0.8333, 0.0711], ["N", 0.5, 0.0, 0.0711], ["N", 0.6667, 0.3333, 0.0711], ["N", 0.8333, 0.6667, 0.0711], ["N", 0.8333, 0.1667, 0.0711], ["Ga", 0.0, 0.5, 0.1142], ["Ga", 0.1667, 0.8333, 0.1142], ["Ga", 0.0, 0.0, 0.1142], ["Ga", 0.1667, 0.3333, 0.1142], ["Ga", 0.3333, 0.6667, 0.1142], ["Ga", 0.3333, 0.1667, 0.1142], ["Ga", 0.5, 0.5, 0.1142], ["Ga", 0.6667, 0.8333, 0.1142], ["Ga", 0.5, 0.0, 0.1142], ["Ga", 0.6667, 0.3333, 0.1142], ["Ga", 0.8333, 0.6667, 0.1142], ["Ga", 0.8333, 0.1667, 0.1142], ["N", 0.1667, 0.6667, 0.1282], ["N", 0.3333, 1.0, 0.1282], ["N", 0.1667, 0.1667, 0.1282], ["N", 0.3333, 0.5, 0.1282], ["N", 0.5, 0.8333, 0.1282], ["N", 0.5, 0.3333, 0.1282], ["N", 0.6667, 0.6667, 0.1282], ["N", 0.8333, 1.0, 0.1282], ["N", 0.6667, 0.1667, 0.1282], ["N", 0.8333, 0.5, 0.1282], ["N", 0.0, 0.8333, 0.1282], ["N", 1.0, 0.3333, 0.1282], ["Ga", 0.1667, 0.6667, 0.1712], ["Ga", 0.3333, 1.0, 0.1712], ["Ga", 0.1667, 0.1667, 0.1712], ["Ga", 0.3333, 0.5, 0.1712], ["Ga", 0.5, 0.8333, 0.1712], ["Ga", 0.5, 0.3333, 0.1712], ["Ga", 0.6667, 0.6667, 0.1712], ["Ga", 0.8333, 1.0, 0.1712], ["Ga", 0.6667, 0.1667, 0.1712], ["Ga", 0.8333, 0.5, 0.1712], ["Ga", 0.0, 0.8333, 0.1712], ["Ga", 1.0, 0.3333, 0.1712], ["N", 0.0, 0.5, 0.1853], ["N", 0.1667, 0.8333, 0.1853], ["N", 0.0, 0.0, 0.1853], ["N", 0.1667, 0.3333, 0.1853], ["N", 0.3333, 0.6667, 0.1853], ["N", 0.3333, 0.1667, 0.1853], ["N", 0.5, 0.5, 0.1853], ["N", 0.6667, 0.8333, 0.1853], ["N", 0.5, 0.0, 0.1853], ["N", 0.6667, 0.3333, 0.1853], ["N", 0.8333, 0.6667, 0.1853], ["N", 0.8333, 0.1667, 0.1853], ["Ga", 0.0, 0.5, 0.2283], ["Ga", 0.1667, 0.8333, 0.2283], ["Ga", 0.0, 0.0, 0.2283], ["Ga", 0.1667, 0.3333, 0.2283], ["Ga", 0.3333, 0.6667, 0.2283], ["Ga", 0.3333, 0.1667, 0.2283], ["Ga", 0.5, 0.5, 0.2283], ["Ga", 0.6667, 0.8333, 0.2283], ["Ga", 0.5, 0.0, 0.2283], ["Ga", 0.6667, 0.3333, 0.2283], ["Ga", 0.8333, 0.6667, 0.2283], ["Ga", 0.8333, 0.1667, 0.2283], ["N", 0.1667, 0.6667, 0.2424], ["N", 0.3333, 1.0, 0.2424], ["N", 0.1667, 0.1667, 0.2424], ["N", 0.3333, 0.5, 0.2424], ["N", 0.5, 0.8333, 0.2424], ["N", 0.5, 0.3333, 0.2424], ["N", 0.6667, 0.6667, 0.2424], ["N", 0.8333, 1.0, 0.2424], ["N", 0.6667, 0.1667, 0.2424], ["N", 0.8333, 0.5, 0.2424], ["N", 0.0, 0.8333, 0.2424], ["N", 1.0, 0.3333, 0.2424], ["H", 0.3333, 1.0, 0.2648], ["H", 0.1667, 0.1667, 0.2648], ["H", 0.3333, 0.5, 0.2648], ["H", 0.5, 0.8333, 0.2648], ["H", 0.6667, 0.6667, 0.2648], ["H", 0.6667, 0.1667, 0.2648], ["H", 0.8333, 0.5, 0.2648], ["H", 0.0, 0.8333, 0.2648], ["H", 1.0, 0.3333, 0.2648], ["O", 0.6758, 0.3659, 0.6588], ["O", 0.7431, 0.0832, 0.7522], ["O", 0.1357, 0.9579, 0.9139], ["O", 0.9203, 0.1543, 0.7016], ["O", 0.6331, 0.3213, 0.9606], ["O", 0.3069, 0.8096, 0.8562], ["Ti", 0.0762, 0.0024, 0.749], ["O", 0.6825, 0.1594, 0.9124], ["O", 0.1061, 0.8484, 0.857], ["O", 0.6871, 0.8692, 0.9621], ["Ti", 0.7265, 0.6929, 0.8803], ["O", 0.7551, 0.5596, 0.8613], ["Ti", 0.1621, 0.3337, 0.8883], ["O", 0.0242, 0.8441, 0.7693], ["O", 0.251, 0.2523, 0.6973], ["Ti", 0.7965, 0.0079, 0.7228], ["Ti", 0.1891, 0.0782, 0.6829], ["O", 0.8472, 0.2284, 0.6531], ["Ti", 0.4473, 0.6183, 0.9285], ["Ti", 0.6221, 0.6378, 0.7385], ["Ti", 0.6488, 0.4871, 0.9395], ["O", 0.2914, 0.0929, 0.8697], ["O", 0.7334, 0.4407, 0.8088], ["O", 0.0333, 0.5227, 0.6558], ["O", 0.2463, 0.152, 0.7557], ["O", 0.8689, 0.7183, 0.6596], ["O", 0.3245, 0.1077, 0.6537], ["O", 0.3891, 0.0187, 0.9123], ["O", 0.737, 0.5675, 0.7091], ["Ti", 0.013, 0.5151, 0.7341], ["O", 0.388, 0.3296, 0.8048], ["O", 0.1685, 0.8097, 0.9622], ["O", 0.5877, 0.2304, 0.7159], ["O", 0.3305, 0.6645, 0.9587], ["O", 0.1454, 0.4951, 0.704], ["O", 0.9993, 0.2147, 0.8608], ["Ti", 0.6639, 0.9644, 0.9343], ["Ti", 0.6657, 0.2702, 0.823], ["Ti", 0.8365, 0.1772, 0.8813], ["O", 0.9455, 0.0529, 0.7536], ["O", 0.3363, 0.1556, 0.9555], ["O", 0.2796, 0.453, 0.7637], ["Ti", 0.3398, 0.6286, 0.7331], ["O", 0.541, 0.016, 0.9594], ["Ti", 0.1336, 0.4508, 0.7864], ["O", 0.4895, 0.5164, 0.9584], ["O", 0.0532, 0.0379, 0.6572], ["O", 0.8726, 0.3842, 0.7044], ["Ti", 0.6648, 0.373, 0.8815], ["Ti", 0.4411, 0.9607, 0.7948], ["O", 0.6882, 0.7734, 0.85], ["Ti", 0.2488, 0.8812, 0.8846], ["O", 0.3452, 0.7616, 0.7066], ["Ti", 0.4917, 0.0407, 0.7187], ["O", 0.4903, 0.1251, 0.8117], ["O", 0.9983, 0.3399, 0.906], ["Ti", 0.2948, 0.1306, 0.9159], ["O", 0.7639, 0.3015, 0.862], ["Be", 0.1535, 0.0034, 0.8513], ["O", 0.293, 0.502, 0.9087], ["O", 0.954, 0.6694, 0.818], ["Ti", 0.1634, 0.6627, 0.679], ["Ti", 0.3575, 0.3376, 0.7664], ["O", 0.2518, 0.8495, 0.8002], ["Ti", 0.5471, 0.1561, 0.9338], ["Ti", 0.9737, 0.3171, 0.68], ["Ti", 0.7, 0.9242, 0.8302], ["Ti", 0.9877, 0.3284, 0.946], ["Ti", 0.8786, 0.1698, 0.7805], ["O", 0.9768, 0.3581, 0.7613], ["O", 0.4739, 0.9665, 0.6552], ["O", 0.1792, 0.6097, 0.7557], ["O", 0.0668, 0.2761, 0.8028], ["O", 0.9832, 0.9867, 0.959], ["O", 0.4337, 0.4437, 0.6542], ["O", 0.4484, 0.9896, 0.756], ["O", 0.1343, 0.3279, 0.9609], ["O", 0.7672, 0.4876, 0.9125], ["O", 0.87, 0.035, 0.8129], ["Be", 0.3387, 0.9768, 0.6658], ["O", 0.5514, 0.8909, 0.8078], ["O", 0.1424, 0.566, 0.8166], ["O", 0.6308, 0.818, 0.6564], ["O", 0.7759, 0.616, 0.9624], ["O", 0.3328, 0.0061, 0.6999], ["O", 0.2945, 0.3606, 0.8611], ["O", 0.6083, 0.9646, 0.7049], ["O", 0.5344, 0.3092, 0.8518], ["O", 0.5341, 0.807, 0.9155], ["O", 0.1405, 0.3487, 0.6563], ["O", 0.0188, 0.5048, 0.9603], ["Ti", 0.8884, 0.6732, 0.78], ["O", 0.8981, 0.5545, 0.755], ["Ti", 0.7083, 0.3879, 0.6969], ["O", 0.1417, 0.108, 0.8317], ["Ti", 0.1741, 0.675, 0.9438], ["O", 0.0555, 0.9367, 0.7103], ["O", 0.7718, 0.8138, 0.716], ["O", 0.866, 0.823, 0.9014], ["O", 0.7306, 0.679, 0.771], ["O", 0.1736, 0.7158, 0.9066], ["Ti", 0.3079, 0.4228, 0.6801], ["Be", 0.8166, 0.5561, 0.8314], ["Be", 0.0272, 0.1559, 0.8276], ["O", 0.1983, 0.8268, 0.6567], ["O", 0.8346, 0.185, 0.9624], ["O", 0.7071, 0.0353, 0.86], ["O", 0.5877, 0.5895, 0.9078], ["O", 0.3331, 0.6683, 0.6562], ["O", 0.5094, 0.2894, 0.9108], ["Ti", 0.9836, 0.9876, 0.9207], ["O", 0.4222, 0.5595, 0.7067], ["O", 0.0327, 0.6695, 0.7051], ["Ti", 0.3412, 0.2503, 0.841], ["O", 0.7703, 0.2076, 0.8045], ["Ti", 0.8908, 0.74, 0.6974], ["Ti", 0.157, 0.7347, 0.8288], ["Ti", 0.4974, 0.83, 0.6749], ["O", 0.8421, 0.0509, 0.9116], ["O", 0.15, 0.1884, 0.9094], ["O", 0.5126, 0.7138, 0.7501], ["O", 0.5167, 0.4455, 0.7472]]}, "definitions": "The barrier for holes is the channel's valence edge less the insulator's, and that for electrons is the insulator's conduction edge less the channel's. By our own rule, the glass's valence edge passes over one filled level for every 20 anions, which in oxides usually puts it 0.2 to 0.7 eV under the highest, and with nitrogen can put it further. Its conduction edge passes over up to as many empty levels that are spread over fewer than ten atoms.", "run_times": ["r²SCAN and HSE06 on the channel's crystal (4 atoms): 11 s on 16 vCPUs (Intel Xeon).", "melt, quench and vibrations of the glass with PET-MAD, 6 runs (107 atoms): 1,165 to 1,491 s each on 4 vCPUs (Intel Xeon).", "r²SCAN relaxation of the glass in the DFT code, 6 runs (107 atoms): 322 to 724 s each on 16 vCPUs (Intel Xeon).", "levels of the glass in the DFT code, once with HSE06 and twice with dielectric-dependent PBE0, 6 runs (107 atoms): 495 to 967 s each on 16 vCPUs (Intel Xeon).", "melt and quench of the insulator on the channel with PET-MAD, 10 runs (290 atoms): 1,353 to 1,752 s each on 16 vCPUs (AMD EPYC).", "r²SCAN relaxation of the stack in the DFT code, 10 runs (380 atoms): 423 to 1,025 s each on 16 vCPUs (Intel Xeon)."]}